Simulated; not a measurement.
{"formula": "MgAu8Sn2", "space_group": "Immm", "property": "Mössbauer parameters", "of": {"nucleus": "119Sn"}, "method": {"name": "r²SCAN", "program": "dft", "known_error": "In our tests its isomer shifts missed 27 measured ones by 0.12 mm/s on average, and its splittings were typically a quarter off, and too large for tin(II)."}, "notes": ["The parameters are for atoms at rest. Velocities are for the γ ray of 23.87 keV. The splitting has the sign of eQVzz, for the excited level's tabulated quadrupole moment Q of −132 mb (Stone, IAEA, INDC(NDS)-0833, 2021).", "The isomer shift is against CaSnO₃ or SnO₂, from the density at the nucleus by a straight line that is fitted to the measured shifts of 27 sites. How well it ranks similar crystals hasn't been tested.", "Spin–orbit coupling is left out, which can move the gradients at and beside Au and Sn. In our tests it moved some heavy elements' by next to nothing, and Bi's in Bi₂Se₃ by over half."], "structure": {"cell": {"a": 4.07, "b": 8.527, "c": 12.214}, "sites": [["Mg", "2a", 0, 0, 0], ["Au", "4h", 0, 0.2638, 0.5], ["Au", "4j", 0.5, 0, 0.1716], ["Au", "8l", 0, 0.2496, 0.1616], ["Sn", "4i", 0, 0, 0.3522]], "relaxed_in": "r²SCAN", "starting_structure": "a calculated one from the Alexandria database"}, "values": {"sites": {"Sn": {"isomer_shift_mm_per_s": 2.43, "quadrupole_splitting_mm_per_s": 0.28, "Vzz_1e21_V_per_m2": -3.3, "asymmetry": 0.49, "Vzz_axis": "along b"}}}, "ground_state": {"method": "r²SCAN", "program": "dft", "energy_above_hull_meV_per_atom": 43, "magnetic_order": "none"}, "notes_on_the_results": {"notes": ["At Sn, a coarser mesh of k-points changes the quadrupole splitting by 0.05 mm/s.", "By Löwdin's projections, Sn's valence shell holds 1.74 s and 2.79 p electrons, of which the p orbital along the axis of Vzz holds 0.98 electrons, and the two across it 0.90 each on average. These counts move charge from anions to cations, so they compare only between sites with like neighbours, and to about 0.03 electron. In our tests an imbalance of under 0.2 electron followed the gradient poorly. In a few test crystals an s electron was worth about +3.6 mm/s of shift, and a p electron −0.4."]}, "run_times": {"this_property": ["r²SCAN single point with electric field gradients (11 atoms, 864 k-points): 18 s on 16 vCPUs (AMD EPYC).", "r²SCAN single point with electric field gradients (11 atoms, 384 k-points): 29 s on 4 vCPUs (AMD EPYC).", "r²SCAN single point (11 atoms, 384 k-points): 29 s on 4 vCPUs (AMD EPYC).", "Together these used 8.7 vCPU-minutes."]}}